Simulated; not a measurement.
{"formula": "RuRh2In4", "space_group": "I4/mmm", "property": "orbital make-up of the electronic states", "method": {"name": "r²SCAN, with Löwdin's projections of the states", "program": "our DFT code", "known_error": "In our tests on 61 crystals, our DFT code and VASP agreed within 0.05 eV on a centre and 1 point on a share nine times in ten, but another choice of orbitals often changes a share by 10 to 60% of itself, and typically moves a centre by 0.1 eV, or by 0.3 for an early metal's d and 0.7 for a metal's p."}, "notes": ["Our DFT code projects the states on free atoms' orbitals, made orthogonal by Löwdin's method, and our own script averages over energy, so counts and shares are approximate.", "A shell's centre is the mean energy of the middle 80% of its filled states, over all its element's atoms, and its marks are the means around their 10% and 90% points. Its count includes its share of the bonds, so a formally empty shell has one too.", "Energies are from the Fermi level, and states are counted down to −12 eV, or −17 for In 5s and In 5p. A shell may have gaps between its marks, so its centre is a mean and needn't be a level. Weight in a distant band can pull a mark far out, and the centre too.", "Densities of states are of both spins, and are converged to about 5%, except beside narrow peaks and in dips. Those at the Fermi level are averaged over about 0.1 eV, so beside a steep edge they take in its tail.", "The rest of the states lies in shells that aren't named, such as most elements' outer s, or in no orbital, as between the atoms. Most metals' empty p shells aren't projected on, so their neighbours' counts and shares take in part of that weight.", "These states are calculated without spin–orbit coupling, which would split In 5p."], "structure": {"cell": {"a": 6.289, "c": 6.514}, "sites": [["Ru", "2a", 0, 0, 0], ["Rh", "4c", 0, 0.5, 0], ["In", "8f", 0.25, 0.25, 0.25]], "relaxed_in": "r²SCAN", "starting_structure": "a calculated one from the Alexandria database"}, "values": {"filled_shells": {"Ru 4d": {"electrons_per_atom": 7.6, "centre_eV": -2.06, "lower_mark_eV": -4.4, "upper_mark_eV": -1.0}, "Rh 4d": {"electrons_per_atom": 8.5, "centre_eV": -2.41, "lower_mark_eV": -4.3, "upper_mark_eV": -1.1}, "In 5s": {"electrons_per_atom": 1.0, "centre_eV": -6.54, "lower_mark_eV": -8.9, "upper_mark_eV": -4.0}, "In 5p": {"electrons_per_atom": 1.9, "centre_eV": -3.81, "lower_mark_eV": -7.5, "upper_mark_eV": -1.1}}, "states_at_the_fermi_level_per_eV_per_atom": 0.43, "mean_states_per_eV_per_atom_in_ranges_from_the_fermi_level": {"−1.5 to 0 eV": 0.75, "−0.3 to 0 eV": 0.48, "0 to 0.3 eV": 0.29, "0 to 1.5 eV": 0.43}, "shares_at_the_fermi_level_percent": {"Rh 4d": 42, "In 5p": 31, "Ru 4d": 18, "In 5s": 4, "the rest": 6}, "states_at_the_fermi_level_per_eV_per_atom_of_its_element": {"Ru 4d": 0.55, "Rh 4d": 0.64, "In 5s": 0.03, "In 5p": 0.23}}, "ground_state": {"method": "r²SCAN", "program": "our DFT code", "energy_above_hull_meV_per_atom": 28, "magnetic_order": "none"}, "notes_on_the_results": {"notes": ["Within 1.5 eV of the Fermi level the density of states, per eV and atom and averaged over about 0.1 eV, is highest (1.69) at −1.40 eV. Within 1.5 eV of the Fermi level it is lowest (0.24) at +0.20 eV."]}, "run_times": {"this_property": ["Our DFT code, r²SCAN single point with density of states (7 atoms, 8×8×8 k-mesh, 15×15×15 k-mesh for the density of states): 14 s on 16 vCPUs (AMD EPYC)."]}}